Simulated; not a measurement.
{"formula": "Fe2Pd3Pt2", "space_group": "C2/m", "property": "magnetic ground state among collinear orders", "method": {"name": "r²SCAN", "program": "dft", "known_error": "On metals of V to Ni other than oxides and halides in our tests, it told rightly whether a magnet has a net moment or is an antiferromagnet in 82 of 96, made strong magnets' net moments 14% too large on average, and gave moments to 13 of 22 that have no magnetic order. Its competing phases and elements may have used any of our builds. Put on one zero, their energies agreed within 0.13 meV per atom in nine of ten, but about one magnetic run in fifty ended in another state."}, "notes": ["The moments are spins alone, and a site's is that within a sphere whose radius is about 0.4 of its atom's shortest bond.", "A label such as Pd1 counts that element's sites, in the structure's order.", "The values with spin–orbit coupling rest on a further run, with no atom moved and the spins started along c. All the others leave it out.", "Moments that are too large can reverse the polarisation's sign, as they do in iron.", "r²SCAN puts the magnetic metals Cr, Fe and Co too low in energy beside many of their compounds, so one that has been made can seem unstable, most of all where that element is among its competing phases.", "In our tests r²SCAN made most magnetic metals' net moments too large, a few by over half. A weak moment can be several times too large, and even a large one may not be real."], "caution": "Some of these results are doubtful; see the notes after them.", "structure": {"cell": {"a": 8.479, "b": 3.907, "c": 6.256, "beta": 101.67}, "sites": [["Fe", "4i", 0.2925, 0, 0.8396], ["Pd", "2a", 0, 0, 0], ["Pd", "4i", 0.1395, 0, 0.4306], ["Pt", "4i", 0.4117, 0, 0.2579]], "relaxed_in": "r²SCAN", "starting_structure": "a calculated one from the Alexandria database"}, "values": {"magnetic_order": "ferromagnetic", "kind_of_order_is_decided_in_this_method": true, "net_moment_μB_per_formula_unit": 8.38, "magnetisation_T": 0.96, "site_moments_μB": {"Fe": 3.47, "Pd1": 0.31, "Pd2": 0.26, "Pt": 0.44}, "spin_polarisation_at_fermi_level_percent": -63, "with_spin_orbit": {"sizes_of_spin_moments_μB": {"Fe": 3.45, "Pd": 0.26, "Pt": 0.42}, "net_spin_moment_μB_per_formula_unit": 8.24}, "without_it_on_the_same_k_points": {"sizes_of_spin_moments_μB": {"Fe": 3.46, "Pd": 0.27, "Pt": 0.43}, "net_spin_moment_μB_per_formula_unit": 8.31}, "list_of_orders": [{"order": "parallel spins", "energy_meV_per_magnetic_atom": 0}, {"order": "spins opposed in none of the Fe–Fe pairs at 2.99 Å, none at 3.68 Å and all at 4.60 Å", "energy_meV_per_magnetic_atom": 69}, {"order": "spins opposed in all of the Fe–Fe pairs at 2.99 Å, all at 3.68 Å and none at 4.60 Å", "energy_meV_per_magnetic_atom": 79}, {"order": "spins opposed in none of the Fe–Fe pairs at 2.99 Å, all at 3.68 Å and none at 4.60 Å", "energy_meV_per_magnetic_atom": 83}]}, "ground_state": {"method": "r²SCAN", "program": "dft", "energy_above_hull_meV_per_atom": 10}, "notes_on_the_results": {"notes": ["By their coarse meshes of k-points, the list's energies can be several meV off.", "The polarisation is averaged over about 0.1 eV, and is negative since it favours the minority spin.", "This is the lowest state found from 15 collinear starts. The list's distances and energies, per Fe, are from rougher runs with fewer k-points, on the structure relaxed from parallel spins. With the two compared states relaxed and with the full k-points, the best other state lies 68 meV per Fe higher. The list leaves out further states, from +85 up."]}}